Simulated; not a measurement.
{"material": "amorphous SiO₂/largely crystalline HfO₂ with an oxide layer of Ag, at 10.9×10¹⁴ cations/cm²", "family": "thinner and thicker dipole layers between amorphous silica and largely crystalline hafnia", "design": {"dopant": "Ag", "codopant": null, "share": 50, "cations": 12}, "added_cations_1e14_per_cm2": {"Ag": 10.88}, "method": "Learned potentials made this structure. NEP89 quenched the two films, and PET-MAD relaxed them, and then, with every mass set to 25 u, melted the middle of the stack at 5000 K, held it at 3200 K for 4.5 ps, cooled it to 1400 K in 9 ps and then to 100 K, and relaxed it. r²SCAN at 500 eV (PAW, Γ point, dipole correction) then relaxed it for up to 12 steps, towards 0.12 eV/Å. Atoms tagged 0 stayed where the potentials put them, and those tagged 2 moved as one body. The undoped stacks' and crystalline oxides' values were calculated beforehand in the DFT code, with the same PAW files. A threshold shift is the vacuum step of a blank, which is the same stack with a layer of HfO₂, less this stack's. The blank's layer has as many cations as this one. What HSE06 adds to the blank is taken from a blank with eight. No cell was tested for whether bonds still join the silica to the hafnia.", "check_against_measurements": "At this dose the method failed its check. With La, Al and Y, mean shifts from the blank were 0.37 V off, where predicting no shift gives 0.29, though the three came out in the measured order. From the stack with no layer, which wasn't the check's zero, they were 0.20 V off. The measured values were interpolated or scaled from other doses, and the other elements and quantities are unchecked at this one. No measured shift was compared for Ag.", "limits": "There is no silicon channel, gate metal or fixed charge, and the layer was put at the interface by hand. The potentials have no explicit long-range electrostatics. PET-MAD's energies favour large dipoles more than r²SCAN's do, so it probably exaggerates differences between layers. The slab's free faces can set its gap. The melt's height is fixed by an assumed volume for each oxide, which the added thickness mostly repeats.", "note": "This is one small glass. Its step scatters from glass to glass by 0.6 to 1.2 V, depending on the layer, so only the mean of many is a prediction. A state's shares are as the DFT code divides it among the atoms, and another division would give other shares.", "zero_of_the_shifts": "The blank only adds HfO₂ to HfO₂, which should shift nothing, yet its vacuum step lies 0.41 ± 0.05 V from that of the stack with no layer, for an unknown cause. So the zero of these shifts is unsure by about that much, and those from the blank were mostly more negative than the measured ones.", "threshold_shift_of_all_cells_V": {"mean": -1.134, "standard_error": 0.082, "cells": 111, "mean_from_the_stack_with_no_layer": -0.73}, "r2SCAN": {"vacuum_step_hafnia_less_silica_eV": 1.196, "slab_gap_eV": 1.05, "highest_filled_state_shares": {"O": 0.39, "Si": 0.0, "Hf": 0.04, "Ag": 0.57}, "lowest_empty_state_shares": {"O": 0.44, "Si": 0.08, "Hf": 0.01, "Ag": 0.47}, "threshold_shift_V": -2.913, "largest_force_left_eV_per_angstrom": 0.096, "dopants": {"Ag": {"effective_coordination_number": 2.54, "oxygen_bond_angstrom": 2.224, "share_of_its_oxygens_on_Si": 0.5, "share_of_its_oxygens_on_Hf": 0.62}}, "Si_O_Si_bridges": 42, "oxygens_on_one_Si": 12, "O_O_bonds": 0}, "structure_from_the_learned_potentials": {"cell_angstrom": [10.5, 10.5, 30.0], "elements": "O O Si O O O O O O Si Si Si Si O O Si O Si O O O Si Si O O Si O O Si O O O O Si O Si Si O O Si O O O O O O O O Si O O O Si O O O O Si Si Si Si O Si Si O O O O O Si O O Hf O O Hf O Hf Hf O O O Hf Hf O O Hf O Hf O Hf O O O Hf O Hf O O O O O Hf O O O O O O O O O O O O O O O O Hf O O Hf Hf O O O Hf O O Hf Hf O O O Hf O O Hf Hf O Hf Hf Hf Ag O Ag O Ag Ag O Ag O Ag Ag O Ag O Ag Ag Ag Ag", "tags": "110010010100100011101110111010101001111001101001011001010110000100111010212121212121211122222212111112212222111211112111111211222211222212212122111111111111111111", "positions_angstrom": [[2.493, 3.3, 12.696], [4.446, 8.669, 10.071], [0.344, 5.976, 6.415], [9.718, 9.804, 5.604], [3.931, 2.513, 10.552], [4.152, 6.838, 8.102], [7.251, 0.693, 5.488], [8.798, 3.958, 11.414], [0.529, 8.757, 7.722], [7.214, 10.325, 11.585], [0.458, 9.596, 9.094], [3.5, 6.407, 6.675], [5.404, 5.767, 11.91], [6.832, 5.11, 6.965], [0.654, 3.058, 8.147], [5.507, 4.121, 6.834], [7.082, 10.311, 9.952], [10.475, 7.739, 11.124], [8.019, 5.562, 9.41], [6.113, 8.684, 8.108], [1.276, 2.613, 10.506], [5.119, 3.493, 9.956], [8.324, 5.482, 11.024], [4.323, 5.068, 6.218], [1.253, 6.83, 10.716], [1.941, 9.682, 11.666], [4.699, 5.071, 13.162], [5.189, 3.599, 8.342], [0.26, 2.066, 9.403], [5.562, 2.706, 5.962], [7.009, 5.664, 11.916], [8.28, 10.356, 7.691], [0.841, 2.404, 15.992], [6.818, 10.139, 8.374], [4.544, 0.043, 5.572], [2.56, 2.284, 11.478], [6.62, 2.562, 16.561], [5.648, 10.008, 12.061], [9.867, 8.761, 9.973], [5.759, 1.071, 6.125], [3.595, 9.379, 7.722], [5.183, 7.351, 12.12], [6.613, 2.974, 10.333], [9.48, 6.137, 7.345], [2.216, 0.757, 11.972], [8.721, 3.647, 7.695], [3.735, 7.748, 5.713], [1.793, 9.501, 10.064], [0.486, 8.895, 6.088], [9.218, 2.016, 9.868], [9.328, 6.651, 11.527], [1.92, 6.02, 6.893], [4.563, 8.34, 8.526], [4.71, 1.411, 19.097], [1.916, 9.595, 5.643], [4.876, 5.007, 10.555], [0.292, 7.362, 5.519], [4.665, 8.789, 11.653], [0.874, 2.61, 17.592], [8.717, 0.44, 6.22], [3.476, 9.358, 6.094], [0.119, 4.393, 5.936], [10.071, 3.192, 6.93], [8.077, 2.57, 10.908], [9.642, 1.796, 6.218], [0.574, 0.648, 8.718], [3.216, 8.961, 12.342], [0.6, 8.867, 12.253], [7.746, 1.359, 11.942], [8.234, 5.179, 7.832], [8.148, 9.252, 12.298], [5.866, 0.78, 7.721], [6.616, 5.909, 22.985], [6.496, 5.727, 20.919], [4.867, 7.022, 22.694], [3.914, 1.126, 17.359], [6.615, 4.536, 24.458], [4.81, 6.704, 20.199], [1.368, 3.245, 24.086], [10.272, 5.466, 20.783], [3.118, 4.536, 24.456], [3.747, 8.44, 20.166], [8.367, 8.495, 24.081], [4.323, 4.962, 17.366], [1.37, 9.75, 22.499], [1.488, 9.524, 19.091], [8.35, 5.228, 20.282], [9.935, 0.695, 20.79], [3.116, 5.909, 22.983], [3.116, 9.786, 24.457], [10.117, 0.662, 22.981], [10.117, 4.538, 24.458], [3.117, 2.095, 24.512], [6.617, 7.345, 24.51], [1.355, 1.014, 20.029], [1.368, 4.5, 22.502], [2.005, 8.26, 17.385], [3.111, 0.471, 20.902], [8.245, 7.035, 19.276], [6.824, 0.587, 20.77], [7.448, 2.649, 15.141], [8.365, 4.5, 22.503], [8.367, 3.245, 24.085], [8.318, 9.746, 18.836], [10.117, 2.097, 24.51], [3.116, 7.345, 24.508], [4.867, 1.774, 22.695], [10.117, 7.348, 24.509], [5.469, 9.652, 18.238], [1.525, 6.901, 18.918], [10.22, 8.216, 20.94], [8.365, 9.75, 22.497], [3.515, 3.229, 16.802], [0.489, 8.496, 16.252], [10.186, 1.765, 18.438], [5.49, 6.668, 18.295], [8.366, 7.025, 22.694], [2.886, 6.218, 20.975], [0.958, 4.135, 18.12], [8.34, 1.455, 19.484], [2.052, 1.568, 18.139], [8.134, 3.394, 19.724], [6.84, 8.201, 18.13], [6.616, 0.659, 22.985], [3.161, 9.812, 16.718], [3.8, 4.893, 19.23], [10.116, 9.788, 24.451], [1.368, 8.495, 24.082], [4.866, 9.747, 22.5], [1.368, 1.777, 22.694], [8.436, 8.811, 20.581], [1.582, 4.803, 19.929], [4.868, 4.498, 22.5], [6.618, 2.095, 24.511], [6.618, 9.786, 24.456], [4.867, 8.493, 24.084], [7.522, 1.727, 17.64], [8.367, 1.776, 22.694], [3.116, 0.66, 22.986], [1.65, 8.057, 20.525], [1.366, 7.025, 22.693], [4.992, 10.147, 20.175], [10.116, 5.91, 22.986], [4.868, 3.244, 24.083], [5.999, 3.647, 14.009], [1.732, 2.923, 20.358], [3.79, 6.158, 14.71], [6.105, 4.021, 17.052], [7.54, 0.004, 16.01], [1.953, 5.252, 12.003], [5.438, 1.504, 16.13], [4.666, 3.114, 20.543], [3.189, 6.625, 16.633], [7.461, 8.548, 14.122], [10.123, 10.31, 17.13], [6.331, 8.378, 20.355], [2.843, 3.253, 14.801], [7.054, 8.221, 16.125], [10.108, 9.27, 14.417], [4.888, 8.765, 15.842], [9.442, 2.294, 15.322], [1.405, 5.16, 9.276]]}, "structure_after_r2SCAN": {"cell_angstrom": [10.5, 10.5, 30.0], "elements": "O O Si O O O O O O Si Si Si Si O O Si O Si O O O Si Si O O Si O O Si O O O O Si O Si Si O O Si O O O O O O O O Si O O O Si O O O O Si Si Si Si O Si Si O O O O O Si O O Hf O O Hf O Hf Hf O O O Hf Hf O O Hf O Hf O Hf O O O Hf O Hf O O O O O Hf O O O O O O O O O O O O O O O O Hf O O Hf Hf O O O Hf O O Hf Hf O O O Hf O O Hf Hf O Hf Hf Hf Ag O Ag O Ag Ag O Ag O Ag Ag O Ag O Ag Ag Ag Ag", "tags": "110010010100100011101110111010101001111001101001011001010110000100111010212121212121211122222212111112212222111211112111111211222211222212212122111111111111111111", "positions_angstrom": [[2.477, 3.319, 12.67], [4.452, 8.625, 10.075], [0.344, 5.976, 6.415], [9.718, 9.804, 5.604], [3.923, 2.502, 10.529], [4.152, 6.838, 8.102], [7.251, 0.693, 5.488], [8.742, 3.937, 11.439], [0.529, 8.757, 7.722], [7.225, 10.241, 11.588], [0.458, 9.596, 9.094], [3.5, 6.407, 6.675], [5.436, 5.703, 11.916], [6.832, 5.11, 6.965], [0.654, 3.058, 8.147], [5.507, 4.121, 6.834], [7.075, 10.3, 9.945], [10.498, 7.754, 11.138], [8.052, 5.543, 9.404], [6.113, 8.684, 8.108], [1.278, 2.648, 10.481], [5.125, 3.469, 9.957], [8.35, 5.477, 11.023], [4.323, 5.068, 6.218], [1.298, 6.864, 10.718], [1.929, 9.694, 11.66], [4.913, 4.845, 13.139], [5.189, 3.599, 8.342], [0.26, 2.064, 9.405], [5.562, 2.706, 5.962], [7.036, 5.806, 11.85], [8.28, 10.356, 7.691], [0.724, 1.63, 15.827], [6.818, 10.139, 8.374], [4.544, 0.043, 5.572], [2.555, 2.298, 11.461], [6.498, 1.831, 16.422], [5.666, 9.915, 12.057], [9.878, 8.744, 9.96], [5.759, 1.071, 6.125], [3.595, 9.379, 7.722], [5.003, 7.237, 12.148], [6.609, 2.918, 10.318], [9.48, 6.137, 7.345], [2.183, 0.778, 11.936], [8.721, 3.647, 7.695], [3.735, 7.748, 5.713], [1.797, 9.51, 10.049], [0.486, 8.895, 6.088], [9.221, 2.025, 9.867], [9.406, 6.599, 11.509], [1.92, 6.02, 6.893], [4.563, 8.34, 8.526], [4.58, 0.57, 18.876], [1.916, 9.595, 5.643], [4.91, 4.984, 10.536], [0.292, 7.362, 5.519], [4.646, 8.726, 11.67], [0.696, 1.815, 17.443], [8.717, 0.44, 6.22], [3.476, 9.358, 6.094], [0.119, 4.393, 5.936], [10.071, 3.192, 6.93], [8.062, 2.528, 10.924], [9.642, 1.796, 6.218], [0.574, 0.648, 8.718], [3.206, 8.996, 12.33], [0.599, 8.882, 12.244], [7.764, 1.285, 11.924], [8.234, 5.179, 7.832], [8.154, 9.132, 12.23], [5.866, 0.78, 7.721], [6.495, 5.111, 22.839], [6.38, 4.923, 20.774], [4.747, 6.224, 22.548], [3.747, 0.478, 17.158], [6.494, 3.738, 24.311], [4.703, 5.922, 20.072], [1.248, 2.447, 23.939], [10.152, 4.657, 20.635], [2.997, 3.738, 24.31], [3.627, 7.649, 19.908], [8.247, 7.698, 23.935], [4.231, 4.253, 17.271], [1.249, 8.953, 22.352], [1.377, 8.786, 18.977], [8.226, 4.4, 20.17], [9.838, -0.039, 20.654], [2.995, 5.111, 22.836], [2.996, 8.988, 24.311], [9.996, -0.136, 22.835], [9.996, 3.741, 24.312], [2.997, 1.297, 24.366], [6.497, 6.547, 24.364], [1.266, 0.279, 19.917], [1.248, 3.702, 22.355], [1.981, 7.542, 17.291], [3.006, -0.323, 20.75], [8.144, 6.21, 19.144], [6.695, -0.219, 20.623], [7.352, 2.047, 15.028], [8.245, 3.702, 22.356], [8.247, 2.447, 23.939], [8.201, 8.935, 18.75], [9.997, 1.299, 24.363], [2.996, 6.547, 24.362], [4.747, 0.976, 22.548], [9.997, 6.55, 24.363], [5.471, 8.78, 18.11], [1.394, 6.157, 18.776], [10.092, 7.401, 20.798], [8.245, 8.952, 22.351], [3.366, 2.539, 16.685], [0.547, 7.769, 16.054], [10.022, 0.976, 18.281], [5.415, 5.858, 18.152], [8.246, 6.227, 22.547], [2.756, 5.466, 20.833], [0.759, 3.344, 17.978], [8.219, 0.66, 19.374], [1.896, 0.809, 17.994], [7.997, 2.586, 19.599], [6.791, 7.339, 17.956], [6.496, -0.138, 22.838], [3.113, 9.117, 16.58], [3.673, 4.143, 19.103], [9.996, 8.99, 24.305], [1.248, 7.698, 23.935], [4.746, 8.949, 22.354], [1.248, 0.979, 22.548], [8.284, 7.963, 20.484], [1.442, 4.051, 19.762], [4.747, 3.7, 22.353], [6.497, 1.297, 24.364], [6.497, 8.988, 24.31], [4.747, 7.695, 23.937], [7.383, 0.998, 17.514], [8.246, 0.978, 22.547], [2.996, -0.138, 22.839], [1.525, 7.284, 20.413], [1.246, 6.227, 22.546], [4.882, 9.332, 19.996], [9.996, 5.113, 22.839], [4.747, 2.446, 23.937], [6.1, 3.344, 13.988], [1.714, 2.182, 20.181], [3.802, 5.693, 14.672], [5.983, 3.286, 16.93], [7.61, -0.721, 16.074], [2.045, 5.343, 12.11], [5.322, 0.796, 15.954], [4.451, 2.267, 20.392], [3.095, 5.897, 16.577], [7.572, 8.105, 13.985], [10.027, 9.205, 17.416], [6.207, 7.534, 20.246], [2.741, 2.853, 14.73], [7.02, 7.477, 15.932], [10.12, 9.222, 14.645], [4.907, 8.234, 15.69], [9.322, 1.533, 15.156], [1.276, 5.116, 9.422]]}, "run_times": ["melt and quench of 2 cells with the learned potential PET-MAD, 64 runs (162 atoms): 2,714 to 6,648 s each on 4 vCPUs (AMD EPYC, Intel Xeon).", "r²SCAN relaxation, 126 runs (162 atoms): 126 to 1,139 s each on 16 vCPUs (AMD EPYC, Intel Xeon).", "HSE06 single point, 3 runs (162 atoms): 479 to 527 s each on 16 vCPUs (AMD EPYC)."]}